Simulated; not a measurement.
{"formula": "Al4As2O9", "space_group": "Pbam", "property": "shifts of the vibrations at Γ with pressure", "method": {"name": "harmonic modes at Γ, from force constants by perturbation theory in r²SCAN, in cells with 2% less and more volume, with the shape and atoms relaxed", "program": "The DFT code, with our own scripts for the modes and their slopes", "known_error": "In our tests on 14 insulators without moments, half of 62 measured slopes, all under 10 cm⁻¹ per GPa, were met within 0.4, and nine in ten within 1.1."}, "notes": ["A Grüneisen parameter is −d ln ν/d ln V, and a slope is that times the frequency over the bulk modulus, both at zero pressure and 0 K.", "In our tests, two codes' Grüneisen parameters differed by up to 0.15 for lines above 170 cm⁻¹, and mostly by up to 0.4 for those from 90 to 150, and none under 90 was compared. For a line near 90 cm⁻¹ that pressure softens fast, they were −5.9 and −4.4.", "Polar modes are taken at their transverse frequencies.", "The remaining notes are on the crystal's structure and ground state.", "The gap in r²SCAN is typically 20 to 30% too narrow, by our tests."], "values": {"highest_mode_slope_cm-1_per_GPa": 4.3, "highest_mode_gruneisen_parameter": 0.52, "least_gruneisen_parameter_of_modes_from_50_cm-1": -0.14, "modes": [{"frequency_cm-1": 134, "symmetry": "Au", "allowed_in": "neither Raman nor infrared", "gruneisen_parameter": 0.6, "slope_cm-1_per_GPa": 0.6, "kinetic_energy_and_motion": "As 52%, O 34%"}, {"frequency_cm-1": 138, "symmetry": "B3g", "allowed_in": "Raman", "gruneisen_parameter": 0.0, "slope_cm-1_per_GPa": 0.0, "kinetic_energy_and_motion": "As 78%"}, {"frequency_cm-1": 140, "symmetry": "Ag", "allowed_in": "Raman", "gruneisen_parameter": 0.3, "slope_cm-1_per_GPa": 0.3, "kinetic_energy_and_motion": "As 67%, O 31%"}, {"frequency_cm-1": 142, "symmetry": "B2g", "allowed_in": "Raman", "gruneisen_parameter": 0.9, "slope_cm-1_per_GPa": 1.0, "kinetic_energy_and_motion": "As 76%"}, {"frequency_cm-1": 149, "symmetry": "B2u", "allowed_in": "infrared", "gruneisen_parameter": 0.4, "slope_cm-1_per_GPa": 0.5, "kinetic_energy_and_motion": "O 43%, As 41%, Al 17%"}, {"frequency_cm-1": 158, "symmetry": "B3u", "allowed_in": "infrared", "gruneisen_parameter": 0.9, "slope_cm-1_per_GPa": 1.2, "kinetic_energy_and_motion": "O 54%, As 29%, Al 17%"}, {"frequency_cm-1": 171, "symmetry": "B1g", "allowed_in": "Raman", "gruneisen_parameter": 0.25, "slope_cm-1_per_GPa": 0.4, "kinetic_energy_and_motion": "As 61%, O 37%"}, {"frequency_cm-1": 176, "symmetry": "B2u", "allowed_in": "infrared", "gruneisen_parameter": 0.68, "slope_cm-1_per_GPa": 1.0, "kinetic_energy_and_motion": "O 43%, Al 30%, As 27%"}, {"frequency_cm-1": 182, "symmetry": "B1u", "allowed_in": "infrared", "gruneisen_parameter": -0.14, "slope_cm-1_per_GPa": -0.2, "kinetic_energy_and_motion": "O 80%"}, {"frequency_cm-1": 202, "symmetry": "B3u", "allowed_in": "infrared", "gruneisen_parameter": 0.37, "slope_cm-1_per_GPa": 0.6, "kinetic_energy_and_motion": "As 54%, O 31%"}, {"frequency_cm-1": 208, "symmetry": "Ag", "allowed_in": "Raman", "gruneisen_parameter": 0.52, "slope_cm-1_per_GPa": 0.9, "kinetic_energy_and_motion": "As 91%"}, {"frequency_cm-1": 214, "symmetry": "B1g", "allowed_in": "Raman", "gruneisen_parameter": 0.57, "slope_cm-1_per_GPa": 1.0, "kinetic_energy_and_motion": "As 82%"}, {"frequency_cm-1": 216, "symmetry": "Au", "allowed_in": "neither Raman nor infrared", "gruneisen_parameter": 0.19, "slope_cm-1_per_GPa": 0.3, "kinetic_energy_and_motion": "O 73%, Al 20%"}, {"frequency_cm-1": 221, "symmetry": "B3g", "allowed_in": "Raman", "gruneisen_parameter": 0.2, "slope_cm-1_per_GPa": 0.4, "kinetic_energy_and_motion": "O 73%, Al 26%"}, {"frequency_cm-1": 224, "symmetry": "Au", "allowed_in": "neither Raman nor infrared", "gruneisen_parameter": 0.47, "slope_cm-1_per_GPa": 0.9, "kinetic_energy_and_motion": "O 50%, Al 29%, As 21%"}, {"frequency_cm-1": 232, "symmetry": "B1u", "allowed_in": "infrared", "gruneisen_parameter": -0.04, "slope_cm-1_per_GPa": -0.1, "kinetic_energy_and_motion": "O 53%, As 39%"}, {"frequency_cm-1": 239, "symmetry": "B3u", "allowed_in": "infrared", "gruneisen_parameter": 0.04, "slope_cm-1_per_GPa": 0.1, "kinetic_energy_and_motion": "Al 49%, O 48%"}, {"frequency_cm-1": 244, "symmetry": "B2u", "allowed_in": "infrared", "gruneisen_parameter": 0.22, "slope_cm-1_per_GPa": 0.4, "kinetic_energy_and_motion": "O 41%, As 39%, Al 21%"}, {"frequency_cm-1": 256, "symmetry": "B3u", "allowed_in": "infrared", "gruneisen_parameter": 0.55, "slope_cm-1_per_GPa": 1.2, "kinetic_energy_and_motion": "O 64%, Al 25%"}, {"frequency_cm-1": 257, "symmetry": "B2g", "allowed_in": "Raman", "gruneisen_parameter": 0.06, "slope_cm-1_per_GPa": 0.1, "kinetic_energy_and_motion": "O 91%"}, {"frequency_cm-1": 267, "symmetry": "Au", "allowed_in": "neither Raman nor infrared", "gruneisen_parameter": 0.06, "slope_cm-1_per_GPa": 0.1, "kinetic_energy_and_motion": "O 85%"}, {"frequency_cm-1": 270, "symmetry": "B2g", "allowed_in": "Raman", "gruneisen_parameter": 1.15, "slope_cm-1_per_GPa": 2.6, "kinetic_energy_and_motion": "Al 80%, O 19%"}, {"frequency_cm-1": 285, "symmetry": "B2u", "allowed_in": "infrared", "gruneisen_parameter": 0.41, "slope_cm-1_per_GPa": 1.0, "kinetic_energy_and_motion": "O 61%, Al 34%"}, {"frequency_cm-1": 287, "symmetry": "B3g", "allowed_in": "Raman", "gruneisen_parameter": 1.66, "slope_cm-1_per_GPa": 4.0, "kinetic_energy_and_motion": "Al 79%, O 20%"}, {"frequency_cm-1": 301, "symmetry": "B3u", "allowed_in": "infrared", "gruneisen_parameter": 0.27, "slope_cm-1_per_GPa": 0.7, "kinetic_energy_and_motion": "O 37%, Al 36%, As 27%"}, {"frequency_cm-1": 303, "symmetry": "B1g", "allowed_in": "Raman", "gruneisen_parameter": 0.1, "slope_cm-1_per_GPa": 0.3, "kinetic_energy_and_motion": "O 72%, As 24%"}, {"frequency_cm-1": 307, "symmetry": "B1u", "allowed_in": "infrared", "gruneisen_parameter": 0.33, "slope_cm-1_per_GPa": 0.8, "kinetic_energy_and_motion": "O 73%, Al 27%"}, {"frequency_cm-1": 313, "symmetry": "B2u", "allowed_in": "infrared", "gruneisen_parameter": -0.13, "slope_cm-1_per_GPa": -0.3, "kinetic_energy_and_motion": "O 63%, Al 27%"}, {"frequency_cm-1": 313, "symmetry": "Ag", "allowed_in": "Raman", "gruneisen_parameter": 1.07, "slope_cm-1_per_GPa": 2.8, "kinetic_energy_and_motion": "O 79%, Al 18%"}, {"frequency_cm-1": 331, "symmetry": "B1g", "allowed_in": "Raman", "gruneisen_parameter": 0.23, "slope_cm-1_per_GPa": 0.6, "kinetic_energy_and_motion": "Al 51%, O 48%"}, {"frequency_cm-1": 340, "symmetry": "Ag", "allowed_in": "Raman", "gruneisen_parameter": 0.2, "slope_cm-1_per_GPa": 0.6, "kinetic_energy_and_motion": "O 46%, Al 45%"}, {"frequency_cm-1": 355, "symmetry": "B2g", "allowed_in": "Raman", "gruneisen_parameter": 1.18, "slope_cm-1_per_GPa": 3.5, "kinetic_energy_and_motion": "Al 79%, O 17%"}, {"frequency_cm-1": 356, "symmetry": "B2u", "allowed_in": "infrared", "gruneisen_parameter": 0.61, "slope_cm-1_per_GPa": 1.8, "kinetic_energy_and_motion": "O 51%, Al 37%"}, {"frequency_cm-1": 365, "symmetry": "B3g", "allowed_in": "Raman", "gruneisen_parameter": 0.7, "slope_cm-1_per_GPa": 2.1, "kinetic_energy_and_motion": "Al 66%, O 33%"}, {"frequency_cm-1": 380, "symmetry": "Au", "allowed_in": "neither Raman nor infrared", "gruneisen_parameter": 1.1, "slope_cm-1_per_GPa": 3.5, "kinetic_energy_and_motion": "O 74%, Al 24%"}, {"frequency_cm-1": 390, "symmetry": "Ag", "allowed_in": "Raman", "gruneisen_parameter": 0.44, "slope_cm-1_per_GPa": 1.4, "kinetic_energy_and_motion": "O 71%"}, {"frequency_cm-1": 392, "symmetry": "B1g", "allowed_in": "Raman", "gruneisen_parameter": 1.0, "slope_cm-1_per_GPa": 3.2, "kinetic_energy_and_motion": "O 75%, Al 23%"}, {"frequency_cm-1": 404, "symmetry": "B3u", "allowed_in": "infrared", "gruneisen_parameter": 1.5, "slope_cm-1_per_GPa": 5.0, "kinetic_energy_and_motion": "O 79%, Al 17%"}, {"frequency_cm-1": 404, "symmetry": "Ag", "allowed_in": "Raman", "gruneisen_parameter": 0.65, "slope_cm-1_per_GPa": 2.2, "kinetic_energy_and_motion": "O 98%"}, {"frequency_cm-1": 422, "symmetry": "B3u", "allowed_in": "infrared", "gruneisen_parameter": 0.5, "slope_cm-1_per_GPa": 1.7, "kinetic_energy_and_motion": "O 74%"}, {"frequency_cm-1": 423, "symmetry": "B2g", "allowed_in": "Raman", "gruneisen_parameter": 1.23, "slope_cm-1_per_GPa": 4.3, "kinetic_energy_and_motion": "O 76%, Al 22%; stretches Al–O"}, {"frequency_cm-1": 424, "symmetry": "B1u", "allowed_in": "infrared", "gruneisen_parameter": 0.52, "slope_cm-1_per_GPa": 1.8, "kinetic_energy_and_motion": "Al 55%, O 37%"}, {"frequency_cm-1": 429, "symmetry": "B3g", "allowed_in": "Raman", "gruneisen_parameter": 1.39, "slope_cm-1_per_GPa": 4.9, "kinetic_energy_and_motion": "O 88%; stretches Al–O"}, {"frequency_cm-1": 433, "symmetry": "B2u", "allowed_in": "infrared", "gruneisen_parameter": 0.77, "slope_cm-1_per_GPa": 2.7, "kinetic_energy_and_motion": "O 73%, Al 22%"}, {"frequency_cm-1": 463, "symmetry": "B3g", "allowed_in": "Raman", "gruneisen_parameter": 1.76, "slope_cm-1_per_GPa": 6.7, "kinetic_energy_and_motion": "Al 62%, O 32%; stretches Al–O"}, {"frequency_cm-1": 469, "symmetry": "B2g", "allowed_in": "Raman", "gruneisen_parameter": 1.72, "slope_cm-1_per_GPa": 6.7, "kinetic_energy_and_motion": "Al 54%, O 42%; stretches Al–O"}, {"frequency_cm-1": 476, "symmetry": "B2u", "allowed_in": "infrared", "gruneisen_parameter": 2.34, "slope_cm-1_per_GPa": 9.2, "kinetic_energy_and_motion": "O 57%, Al 38%; stretches Al–O"}, {"frequency_cm-1": 477, "symmetry": "Au", "allowed_in": "neither Raman nor infrared", "gruneisen_parameter": 0.67, "slope_cm-1_per_GPa": 2.6, "kinetic_energy_and_motion": "O 50%, Al 36%"}, {"frequency_cm-1": 477, "symmetry": "B3u", "allowed_in": "infrared", "gruneisen_parameter": 1.72, "slope_cm-1_per_GPa": 6.8, "kinetic_energy_and_motion": "Al 55%, O 44%; stretches Al–O"}, {"frequency_cm-1": 508, "symmetry": "B1u", "allowed_in": "infrared", "gruneisen_parameter": 1.68, "slope_cm-1_per_GPa": 7.1, "kinetic_energy_and_motion": "O 95%; stretches Al–O"}, {"frequency_cm-1": 514, "symmetry": "B1g", "allowed_in": "Raman", "gruneisen_parameter": 0.9, "slope_cm-1_per_GPa": 3.8, "kinetic_energy_and_motion": "O 89%"}, {"frequency_cm-1": 520, "symmetry": "B2u", "allowed_in": "infrared", "gruneisen_parameter": 0.83, "slope_cm-1_per_GPa": 3.6, "kinetic_energy_and_motion": "O 70%, Al 22%"}, {"frequency_cm-1": 522, "symmetry": "B3g", "allowed_in": "Raman", "gruneisen_parameter": 0.99, "slope_cm-1_per_GPa": 4.3, "kinetic_energy_and_motion": "O 70%, Al 19%; stretches As–O"}, {"frequency_cm-1": 522, "symmetry": "B3u", "allowed_in": "infrared", "gruneisen_parameter": 0.82, "slope_cm-1_per_GPa": 3.6, "kinetic_energy_and_motion": "Al 54%, O 38%"}, {"frequency_cm-1": 535, "symmetry": "Ag", "allowed_in": "Raman", "gruneisen_parameter": 0.59, "slope_cm-1_per_GPa": 2.6, "kinetic_energy_and_motion": "Al 53%, O 43%"}, {"frequency_cm-1": 537, "symmetry": "B2g", "allowed_in": "Raman", "gruneisen_parameter": 1.32, "slope_cm-1_per_GPa": 5.9, "kinetic_energy_and_motion": "O 78%; stretches As–O and Al–O"}, {"frequency_cm-1": 543, "symmetry": "Ag", "allowed_in": "Raman", "gruneisen_parameter": 0.82, "slope_cm-1_per_GPa": 3.7, "kinetic_energy_and_motion": "O 51%, Al 43%"}, {"frequency_cm-1": 552, "symmetry": "B1u", "allowed_in": "infrared", "gruneisen_parameter": 0.99, "slope_cm-1_per_GPa": 4.5, "kinetic_energy_and_motion": "O 59%, Al 38%; stretches Al–O"}, {"frequency_cm-1": 555, "symmetry": "Au", "allowed_in": "neither Raman nor infrared", "gruneisen_parameter": 1.13, "slope_cm-1_per_GPa": 5.2, "kinetic_energy_and_motion": "O 59%, Al 40%; stretches Al–O"}, {"frequency_cm-1": 557, "symmetry": "B2u", "allowed_in": "infrared", "gruneisen_parameter": 1.14, "slope_cm-1_per_GPa": 5.2, "kinetic_energy_and_motion": "O 56%, Al 39%"}, {"frequency_cm-1": 588, "symmetry": "B1g", "allowed_in": "Raman", "gruneisen_parameter": 0.58, "slope_cm-1_per_GPa": 2.8, "kinetic_energy_and_motion": "Al 63%, O 37%"}, {"frequency_cm-1": 607, "symmetry": "B2g", "allowed_in": "Raman", "gruneisen_parameter": 0.92, "slope_cm-1_per_GPa": 4.6, "kinetic_energy_and_motion": "O 78%, Al 22%; stretches Al–O"}, {"frequency_cm-1": 615, "symmetry": "B3u", "allowed_in": "infrared", "gruneisen_parameter": 1.02, "slope_cm-1_per_GPa": 5.2, "kinetic_energy_and_motion": "O 68%, Al 28%; stretches Al–O"}, {"frequency_cm-1": 618, "symmetry": "Ag", "allowed_in": "Raman", "gruneisen_parameter": 0.58, "slope_cm-1_per_GPa": 3.0, "kinetic_energy_and_motion": "Al 90%; stretches Al–O"}, {"frequency_cm-1": 619, "symmetry": "B1g", "allowed_in": "Raman", "gruneisen_parameter": 0.83, "slope_cm-1_per_GPa": 4.2, "kinetic_energy_and_motion": "Al 61%, O 32%; stretches Al–O"}, {"frequency_cm-1": 626, "symmetry": "B3g", "allowed_in": "Raman", "gruneisen_parameter": 1.04, "slope_cm-1_per_GPa": 5.4, "kinetic_energy_and_motion": "O 89%; stretches Al–O"}, {"frequency_cm-1": 642, "symmetry": "Au", "allowed_in": "neither Raman nor infrared", "gruneisen_parameter": 1.11, "slope_cm-1_per_GPa": 5.9, "kinetic_energy_and_motion": "O 85%; stretches Al–O"}, {"frequency_cm-1": 647, "symmetry": "B3u", "allowed_in": "infrared", "gruneisen_parameter": 1.04, "slope_cm-1_per_GPa": 5.6, "kinetic_energy_and_motion": "O 84%; stretches As–O"}, {"frequency_cm-1": 653, "symmetry": "B1u", "allowed_in": "infrared", "gruneisen_parameter": 0.86, "slope_cm-1_per_GPa": 4.6, "kinetic_energy_and_motion": "O 79%, Al 21%; stretches Al–O"}, {"frequency_cm-1": 659, "symmetry": "B3g", "allowed_in": "Raman", "gruneisen_parameter": 1.31, "slope_cm-1_per_GPa": 7.2, "kinetic_energy_and_motion": "O 81%, Al 18%; stretches Al–O"}, {"frequency_cm-1": 663, "symmetry": "B1g", "allowed_in": "Raman", "gruneisen_parameter": 0.87, "slope_cm-1_per_GPa": 4.8, "kinetic_energy_and_motion": "Al 50%, O 49%; stretches Al–O"}, {"frequency_cm-1": 667, "symmetry": "B1u", "allowed_in": "infrared", "gruneisen_parameter": 1.12, "slope_cm-1_per_GPa": 6.2, "kinetic_energy_and_motion": "O 89%; stretches Al–O"}, {"frequency_cm-1": 677, "symmetry": "B2g", "allowed_in": "Raman", "gruneisen_parameter": 1.22, "slope_cm-1_per_GPa": 6.8, "kinetic_energy_and_motion": "O 88%; stretches Al–O"}, {"frequency_cm-1": 681, "symmetry": "B2u", "allowed_in": "infrared", "gruneisen_parameter": 1.15, "slope_cm-1_per_GPa": 6.5, "kinetic_energy_and_motion": "O 64%, Al 35%; stretches Al–O"}, {"frequency_cm-1": 682, "symmetry": "Au", "allowed_in": "neither Raman nor infrared", "gruneisen_parameter": 1.08, "slope_cm-1_per_GPa": 6.1, "kinetic_energy_and_motion": "O 91%; stretches Al–O"}, {"frequency_cm-1": 695, "symmetry": "B1g", "allowed_in": "Raman", "gruneisen_parameter": 0.88, "slope_cm-1_per_GPa": 5.0, "kinetic_energy_and_motion": "O 82%; stretches As–O and Al–O"}, {"frequency_cm-1": 712, "symmetry": "Ag", "allowed_in": "Raman", "gruneisen_parameter": 1.09, "slope_cm-1_per_GPa": 6.4, "kinetic_energy_and_motion": "O 93%; stretches Al–O and As–O"}, {"frequency_cm-1": 757, "symmetry": "B2u", "allowed_in": "infrared", "gruneisen_parameter": 0.74, "slope_cm-1_per_GPa": 4.7, "kinetic_energy_and_motion": "O 85%; stretches As–O and Al–O"}, {"frequency_cm-1": 776, "symmetry": "B3u", "allowed_in": "infrared", "gruneisen_parameter": 0.88, "slope_cm-1_per_GPa": 5.7, "kinetic_energy_and_motion": "O 89%; stretches As–O and Al–O"}, {"frequency_cm-1": 786, "symmetry": "Ag", "allowed_in": "Raman", "gruneisen_parameter": 0.83, "slope_cm-1_per_GPa": 5.4, "kinetic_energy_and_motion": "O 83%, Al 16%; stretches Al–O and As–O"}, {"frequency_cm-1": 793, "symmetry": "B3u", "allowed_in": "infrared", "gruneisen_parameter": 0.93, "slope_cm-1_per_GPa": 6.1, "kinetic_energy_and_motion": "O 76%, Al 24%; stretches Al–O"}, {"frequency_cm-1": 799, "symmetry": "B2u", "allowed_in": "infrared", "gruneisen_parameter": 0.95, "slope_cm-1_per_GPa": 6.3, "kinetic_energy_and_motion": "O 80%, Al 20%; stretches Al–O"}, {"frequency_cm-1": 823, "symmetry": "B1g", "allowed_in": "Raman", "gruneisen_parameter": 0.83, "slope_cm-1_per_GPa": 5.6, "kinetic_energy_and_motion": "O 83%; stretches Al–O and As–O"}, {"frequency_cm-1": 878, "symmetry": "Ag", "allowed_in": "Raman", "gruneisen_parameter": 0.75, "slope_cm-1_per_GPa": 5.4, "kinetic_energy_and_motion": "O 86%; stretches Al–O"}, {"frequency_cm-1": 908, "symmetry": "B1g", "allowed_in": "Raman", "gruneisen_parameter": 0.73, "slope_cm-1_per_GPa": 5.5, "kinetic_energy_and_motion": "O 83%, Al 17%; stretches Al–O"}, {"frequency_cm-1": 998, "symmetry": "B2u", "allowed_in": "infrared", "gruneisen_parameter": 0.5, "slope_cm-1_per_GPa": 4.1, "kinetic_energy_and_motion": "O 78%, Al 22%; stretches Al–O"}, {"frequency_cm-1": 1002, "symmetry": "B3u", "allowed_in": "infrared", "gruneisen_parameter": 0.52, "slope_cm-1_per_GPa": 4.3, "kinetic_energy_and_motion": "O 78%, Al 22%; stretches Al–O"}], "bulk_modulus_GPa": 121, "percent_change_of_axes_for_1_percent_of_volume": {"a": 0.41, "b": 0.38, "c": 0.22}}, "structure": {"cell": {"a": 7.679, "b": 7.884, "c": 5.58}, "sites": [["Al", "4e", 0, 0, 0.2423], ["Al", "4g", 0.1519, 0.3413, 0], ["As", "4h", 0.1951, 0.6901, 0.5], ["O", "2c", 0, 0.5, 0], ["O", "4g", 0.1286, 0.9046, 0], ["O", "4h", 0.1385, 0.9143, 0.5], ["O", "8i", 0.1438, 0.2037, 0.2607]], "relaxed_in": "r²SCAN", "starting_structure": "a guess, made by putting other elements into another crystal's structure, and relaxing or resizing it with learned potentials"}, "ground_state": {"method": "r²SCAN", "program": "dft", "energy_above_hull_meV_per_atom": 0, "magnetic_order": "none"}, "notes_on_the_results": {"notes": ["A separate calculation of its harmonic spectrum, by frozen waves, found no imaginary mode at its own wavevectors."]}, "run_times": {"this_property": ["r²SCAN relaxation in a fixed cell, 6 runs (30 atoms, 120 k-points): from 13 s (1 step) to 23 s (5 steps) on 16 vCPUs (AMD EPYC), summing to 1.8 min.", "r²SCAN DFPT Γ-point phonons with their ground state, 3 runs (30 atoms, 24 k-points): 42 to 73 s each on 16 vCPUs (Intel Xeon), summing to 3.0 min.", "Together these used 76 vCPU-minutes."]}}